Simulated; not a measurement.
{"material": "TaIr₃ on Ga₂AsP(001)", "family": "metallic compounds on III–V and II–VI semiconductors", "design": {"semiconductor": "Ga2AsP", "face": "(001)", "contact": "TaIr3"}, "name": "TaIr₃ on Ga₂AsP(001)", "semiconductor": "Ga2AsP", "semiconductor_face": "(001)", "contact": "TaIr3", "contact_structure": "relaxed from COD 1538001", "contact_space_group": "Pm-3m", "spin": "none, so any magnetic order is left out", "terminating_element": null, "segregated_element": null, "method": "Periodic cells of alternating semiconductor and contact, each with two interfaces and its own orientation of the contact, which takes the strain. The learned potential PET-MAD chose each cell's endings and arrangement. Our DFT code then relaxed all but the semiconductor's middle in r²SCAN (PAW, 480 eV). A barrier joins r²SCAN's Fermi level to the bulk's HSE06 band edges through the electrostatic potential in that middle, with spin–orbit coupling in the valence edge. It and the interface energy are means of the cell's two interfaces. The interface energy is against the bulk semiconductor and the strained contact, whose strain energy is the learned potential's, at the chemical potentials given, which are in the middle of any range that is left free, and against the pure element for any added atoms. That with no reservoir has each cell at the potentials that favour it least, of those that the two crystals allow with the difference between the two mixed elements held as given. A relaxation has settled once its forces are under 0.12 eV/Å and the next step promises under 0.03 eV, or once they are under 0.35 eV/Å and two steps have gained under 0.03 eV.", "check_against_measurements": {"summary": "This method failed its comparison with measurements on such contacts. Against 47 published barriers of cleanly laid contacts on III–V crystals, nearly all pure metals and two on an antimony-covered face, it was 0.30 eV off (root mean square), and 0.19 eV too low on average. The difference between two contacts on one crystal was 0.22 eV off, which is worse than the 0.17 eV of predicting none, though the difference between two semiconductors under one metal did beat that. These compounds, the ordered alloys and interface energies are unchecked. So these values are this method's, and aren't known to be a real contact's.", "properties": {}}, "notes": ["with one cell, the barrier is that of the arrangement found, and another search could give a different one", "arsenic's chemical potential is against its layers as r²SCAN relaxed them, which lie much further apart than in grey arsenic", "every interface is clean and at 0 K; the search lets the outer 3 to 4 Å of each crystal mix, which for a reactive metal can take up most or all of the contact, as that may be only 11 Å thick", "the search is short and can miss the lowest arrangement, and the barriers have no image lowering or band bending", "the k-mesh is shifted to leave out the zone's centre, so states at a band's very edge aren't sampled; a negative barrier means that the Fermi level lies in the band, and its size is rough", "VASP supplied the band edges' small steps from the k-mesh to the true extrema, and the spin–orbit shift", "the two mixed elements' chemical potentials differ as the energies of formation of GaAs and GaP do, or as nearly as the contact allows", "Ga₂AsP is an ordered crystal, which stands for the alloy with equal parts"], "caution": "Some of these results are doubtful; see the notes after them.", "electron_barrier_eV": 0.69, "hole_barrier_eV": 1.12, "hse06_band_gap_eV": 1.81, "interface_energy_J_per_m2": 0.74, "interface_energy_with_no_reservoir_J_per_m2": 1.49, "values_are": "means over the cells", "cells_without_a_result": 0, "barrier_standard_error_eV": 0.14, "barrier_standard_error_is": "from the 0.14 eV by which such a contact's cells usually scatter", "chemical_potentials_against_the_elements_eV": {"Ga": -0.44, "As": -0.44, "P": -0.59, "Ta": -1.5, "Ir": -0.5}, "cells": [{"contact_face": "(100)", "contact_strains_percent": [0.8, 0.8], "area_angstrom2": 61.8, "formula": "As20Ga36Ir44P20Ta12", "electron_barrier_eV": 0.69, "hole_barrier_eV": 1.12, "interface_energy_J_per_m2": 0.74, "k_mesh": [4, 4, 1], "largest_force_eV_per_angstrom": 0.045, "relaxation_settled": true, "thickest_mixed_layer_angstrom": 0.0, "contact_atoms": 56, "contact_atoms_over_3.6_angstrom_from_the_semiconductors": 32, "structure_from_the_learned_potential": {"lattice_angstrom": [[7.861, 0.0, 0.0], [0.0, 7.861, 0.0], [1.958, 1.978, 39.714]], "species": ["Ir", "Ir", "Ir", "Ir", "Ta", "Ta", "Ta", "Ta", "Ir", "Ir", "Ir", "Ir", "Ir", "Ir", "Ir", "Ir", "P", "P", "P", "P", "Ga", "Ga", "Ga", "Ga", "As", "As", "As", "As", "Ga", "Ga", "Ga", "Ga", "P", "P", "P", "P", "Ga", "Ga", "Ga", "Ga", "As", "As", "As", "As", "Ga", "Ga", "Ga", "Ga", "P", "P", "P", "P", "Ga", "Ga", "Ga", "Ga", "As", "As", "As", "As", "Ga", "Ga", "Ga", "Ga", "P", "P", "P", "P", "Ga", "Ga", "Ga", "Ga", "As", "As", "As", "As", "Ga", "Ga", "Ga", "Ga", "P", "P", "P", "P", "Ga", "Ga", "Ga", "Ga", "As", "As", "As", "As", "Ir", "Ir", "Ir", "Ir", "Ir", "Ir", "Ir", "Ir", "Ta", "Ta", "Ta", "Ta", "Ir", "Ir", "Ir", "Ir", "Ir", "Ir", "Ir", "Ir", "Ir", "Ir", "Ir", "Ir", "Ta", "Ta", "Ta", "Ta", "Ir", "Ir", "Ir", "Ir", "Ir", "Ir", "Ir", "Ir", "Ir", "Ir", "Ir", "Ir"], "cartesian_positions_angstrom": [[5.898, 3.92, -15.888], [1.968, 3.92, -15.888], [5.898, 7.851, -15.888], [1.968, 7.851, -15.888], [3.932, 5.886, -15.815], [0.002, 1.955, -15.815], [3.932, 1.955, -15.815], [0.002, 5.886, -15.815], [3.934, 3.92, -13.92], [0.004, 7.85, -13.92], [3.934, 7.85, -13.92], [0.004, 3.92, -13.92], [1.968, 1.956, -13.909], [5.899, 5.886, -13.909], [1.968, 5.886, -13.909], [5.899, 1.956, -13.909], [1.967, 7.852, -12.588], [1.967, 3.921, -12.588], [5.897, 7.852, -12.588], [5.897, 3.921, -12.588], [0.001, 3.929, -11.162], [3.932, 7.86, -11.162], [0.001, 7.86, -11.162], [3.931, 3.929, -11.162], [0.0, 5.893, -9.746], [3.931, 1.963, -9.746], [0.0, 1.963, -9.746], [3.931, 5.894, -9.746], [1.966, 5.895, -8.301], [1.965, 1.964, -8.301], [5.896, 5.895, -8.301], [5.896, 1.964, -8.301], [5.895, -0.002, -6.967], [5.895, 3.929, -6.967], [1.965, 7.86, -6.966], [1.965, 3.929, -6.966], [0.0, 0.0, -5.61], [7.861, 3.931, -5.61], [3.93, 7.862, -5.61], [3.93, 3.931, -5.61], [0.0, 1.965, -4.171], [0.0, 5.896, -4.171], [3.93, 1.965, -4.171], [3.93, 5.896, -4.171], [5.896, 1.965, -2.731], [5.896, 5.896, -2.731], [1.965, 1.965, -2.731], [1.965, 5.896, -2.731], [5.896, 0.0, -1.39], [5.896, 3.931, -1.39], [1.965, 7.862, -1.39], [1.965, 3.931, -1.39], [0.0, 0.0, -0.048], [7.861, 3.931, -0.048], [3.93, 7.862, -0.048], [3.93, 3.931, -0.048], [0.0, 1.965, 1.39], [0.0, 5.896, 1.39], [3.93, 1.965, 1.39], [3.93, 5.896, 1.39], [5.896, 1.965, 2.83], [5.896, 5.896, 2.83], [1.965, 1.965, 2.83], [1.965, 5.896, 2.83], [5.896, 0.0, 4.172], [5.896, 3.931, 4.172], [1.965, 7.862, 4.172], [1.965, 3.931, 4.172], [0.0, 0.0, 5.513], [7.861, 3.931, 5.513], [3.93, 7.862, 5.513], [3.93, 3.931, 5.513], [-0.001, 1.965, 6.964], [-0.001, 5.896, 6.963], [3.93, 1.965, 6.964], [3.93, 5.896, 6.964], [5.895, 5.897, 8.389], [1.964, 1.966, 8.389], [1.964, 5.897, 8.389], [5.895, 1.966, 8.389], [1.966, 7.861, 9.745], [5.897, 3.93, 9.745], [5.897, 7.861, 9.745], [1.967, 3.93, 9.745], [0.002, 3.929, 11.073], [3.932, 7.86, 11.073], [0.002, 7.86, 11.073], [3.932, 3.929, 11.073], [-0.002, 1.963, 12.615], [3.928, 5.894, 12.615], [-0.002, 5.894, 12.615], [3.928, 1.963, 12.615], [1.962, 1.964, 14.152], [5.892, 5.895, 14.152], [1.962, 5.895, 14.152], [5.892, 1.964, 14.152], [-0.002, 7.86, 14.228], [3.928, 3.929, 14.228], [-0.002, 3.929, 14.228], [3.928, 7.86, 14.228], [5.891, 3.931, 16.049], [1.961, 0.0, 16.049], [1.961, 3.931, 16.049], [5.891, 7.862, 16.049], [3.927, 5.895, 16.096], [3.927, 1.964, 16.096], [7.858, 5.895, 16.096], [7.858, 1.964, 16.096], [1.963, 1.965, 18.046], [1.963, 5.896, 18.046], [5.893, 1.965, 18.046], [5.893, 5.896, 18.046], [3.927, 0.002, 18.036], [3.927, 3.932, 18.036], [-0.003, 0.002, 18.036], [-0.003, 3.932, 18.036], [1.961, 7.863, 19.968], [1.961, 3.932, 19.968], [5.891, 7.863, 19.968], [5.891, 3.932, 19.968], [3.925, 1.966, 19.972], [3.925, 5.896, 19.972], [-0.005, 1.966, 19.972], [-0.005, 5.896, 19.972], [1.962, 1.966, 21.918], [1.962, 5.897, 21.917], [5.893, 1.966, 21.917], [5.893, 5.897, 21.918], [3.927, 0.003, 21.906], [3.927, 3.934, 21.906], [-0.004, 0.003, 21.906], [-0.004, 3.934, 21.906]]}, "structure_relaxed_in_r2scan": {"lattice_angstrom": [[7.861, 0.0, 0.0], [0.0, 7.861, 0.0], [1.965, 1.976, 39.616]], "species": ["Ir", "Ir", "Ir", "Ir", "Ta", "Ta", "Ta", "Ta", "Ir", "Ir", "Ir", "Ir", "Ir", "Ir", "Ir", "Ir", "P", "P", "P", "P", "Ga", "Ga", "Ga", "Ga", "As", "As", "As", "As", "Ga", "Ga", "Ga", "Ga", "P", "P", "P", "P", "Ga", "Ga", "Ga", "Ga", "As", "As", "As", "As", "Ga", "Ga", "Ga", "Ga", "P", "P", "P", "P", "Ga", "Ga", "Ga", "Ga", "As", "As", "As", "As", "Ga", "Ga", "Ga", "Ga", "P", "P", "P", "P", "Ga", "Ga", "Ga", "Ga", "As", "As", "As", "As", "Ga", "Ga", "Ga", "Ga", "P", "P", "P", "P", "Ga", "Ga", "Ga", "Ga", "As", "As", "As", "As", "Ir", "Ir", "Ir", "Ir", "Ir", "Ir", "Ir", "Ir", "Ta", "Ta", "Ta", "Ta", "Ir", "Ir", "Ir", "Ir", "Ir", "Ir", "Ir", "Ir", "Ir", "Ir", "Ir", "Ir", "Ta", "Ta", "Ta", "Ta", "Ir", "Ir", "Ir", "Ir", "Ir", "Ir", "Ir", "Ir", "Ir", "Ir", "Ir", "Ir"], "cartesian_positions_angstrom": [[5.896, 3.922, -15.842], [1.966, 3.922, -15.842], [5.896, 7.852, -15.842], [1.966, 7.852, -15.842], [3.931, 5.887, -15.77], [0.0, 1.956, -15.77], [3.931, 1.956, -15.77], [0.0, 5.887, -15.77], [3.931, 3.922, -13.902], [0.0, 7.852, -13.902], [3.931, 7.852, -13.902], [0.0, 3.922, -13.902], [1.966, 1.956, -13.909], [5.896, 5.887, -13.909], [1.966, 5.887, -13.909], [5.896, 1.956, -13.909], [1.966, 7.852, -12.573], [1.966, 3.922, -12.573], [5.896, 7.852, -12.573], [5.896, 3.922, -12.573], [0.0, 3.924, -11.167], [3.931, 7.855, -11.167], [0.0, 7.855, -11.167], [3.931, 3.924, -11.167], [-0.0, 5.89, -9.75], [3.93, 1.959, -9.75], [-0.0, 1.959, -9.75], [3.93, 5.89, -9.75], [1.965, 5.892, -8.307], [1.965, 1.962, -8.307], [5.896, 5.892, -8.307], [5.896, 1.962, -8.307], [5.896, -0.003, -6.958], [5.896, 3.928, -6.958], [1.965, 7.858, -6.958], [1.965, 3.928, -6.958], [0.0, 0.0, -5.61], [7.861, 3.931, -5.61], [3.93, 7.862, -5.61], [3.93, 3.931, -5.61], [0.0, 1.965, -4.171], [0.0, 5.896, -4.171], [3.93, 1.965, -4.171], [3.93, 5.896, -4.171], [5.896, 1.965, -2.731], [5.896, 5.896, -2.731], [1.965, 1.965, -2.731], [1.965, 5.896, -2.731], [5.896, 0.0, -1.39], [5.896, 3.931, -1.39], [1.965, 7.862, -1.39], [1.965, 3.931, -1.39], [0.0, 0.0, -0.048], [7.861, 3.931, -0.048], [3.93, 7.862, -0.048], [3.93, 3.931, -0.048], [0.0, 1.965, 1.39], [0.0, 5.896, 1.39], [3.93, 1.965, 1.39], [3.93, 5.896, 1.39], [5.896, 1.965, 2.83], [5.896, 5.896, 2.83], [1.965, 1.965, 2.83], [1.965, 5.896, 2.83], [5.896, 0.0, 4.172], [5.896, 3.931, 4.172], [1.965, 7.862, 4.172], [1.965, 3.931, 4.172], [0.0, 0.0, 5.513], [7.861, 3.931, 5.513], [3.93, 7.862, 5.513], [3.93, 3.931, 5.513], [0.0, 1.965, 6.962], [0.0, 5.896, 6.962], [3.931, 1.965, 6.962], [3.931, 5.896, 6.962], [5.896, 5.897, 8.413], [1.966, 1.966, 8.413], [1.966, 5.897, 8.413], [5.896, 1.966, 8.413], [1.966, 7.862, 9.762], [5.896, 3.931, 9.762], [5.896, 7.862, 9.762], [1.966, 3.931, 9.762], [0.0, 3.932, 11.092], [3.931, 7.862, 11.092], [0.0, 7.862, 11.092], [3.931, 3.932, 11.092], [0.0, 1.966, 12.597], [3.931, 5.897, 12.597], [0.0, 5.897, 12.597], [3.931, 1.966, 12.597], [1.965, 1.966, 14.155], [5.896, 5.897, 14.155], [1.965, 5.897, 14.155], [5.896, 1.966, 14.155], [0.0, 7.862, 14.212], [3.93, 3.932, 14.212], [0.0, 3.932, 14.212], [3.93, 7.862, 14.212], [5.896, 3.932, 15.98], [1.965, 0.001, 15.98], [1.965, 3.932, 15.98], [5.896, 7.863, 15.98], [3.93, 5.897, 16.078], [3.93, 1.966, 16.078], [7.861, 5.897, 16.078], [7.861, 1.966, 16.078], [1.965, 1.966, 17.985], [1.965, 5.897, 17.985], [5.896, 1.966, 17.985], [5.896, 5.897, 17.985], [3.93, 0.001, 18.019], [3.93, 3.932, 18.019], [0.0, 0.001, 18.019], [0.0, 3.932, 18.019], [1.965, 7.863, 19.917], [1.965, 3.932, 19.917], [5.896, 7.863, 19.917], [5.896, 3.932, 19.917], [3.93, 1.966, 19.926], [3.93, 5.897, 19.926], [-0.0, 1.966, 19.926], [-0.0, 5.897, 19.926], [1.965, 1.966, 21.842], [1.965, 5.897, 21.842], [5.896, 1.966, 21.842], [5.896, 5.897, 21.842], [3.93, 0.001, 21.873], [3.93, 3.932, 21.873], [-0.0, 0.001, 21.873], [-0.0, 3.932, 21.873]]}}], "notes_on_the_results": {"notes": ["in cell 1 the two interfaces together are rich in the semiconductor's anions, as the search could choose among a face's endings and add atoms; a real contact with fewer to draw on could have another barrier", "the search could add or remove atoms at the chemical potentials given, as if from a reservoir, and the interface energy includes what that gained; had the two crystals been their only source, with pure elements left over or the alloy's proportions shifted, the same cells would give 1.49 J/m², or less if those elements reacted in turn", "along (001) this ordered alloy is a stack of pure planes, and the search tried only three of each face's four endings, so which parent compound's layer meets the contact, and a surplus of up to a plane, may come from that limit or from only a slight preference"]}, "run_times": ["structure search with the learned potential PET-MAD, 3 runs (123 to 157 atoms): 650 to 1,207 s each on 16 vCPUs (AMD EPYC).", "r²SCAN relaxation in our DFT code (132 atoms): 189 s on 16 vCPUs (AMD EPYC).", "r²SCAN single point in our DFT code (132 atoms): 714 s on 16 vCPUs (AMD EPYC)."]}